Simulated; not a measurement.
{"formula": "RuN2", "space_group": "Pnnm", "property": "electron–phonon coupling and superconductivity", "method": {"name": "Harmonic phonons and their coupling to the electrons by linear response in r²SCAN, without spin–orbit coupling, and then the isotropic Eliashberg equations, with an assumed μ* of 0.13, the conventional value (arXiv:cond-mat/9604124), which we take at the phonons' root mean square energy", "program": "dft", "known_error": "In our tests on 39 superconductors it gave 0.3 to 5.5 times the measured transition temperature, and typically 1.3 times, on 20 its λ was typically 1.5 times the value inferred from experiment, and a few metals that hardly superconduct, or don't, got transitions of up to 12 K."}, "notes": ["The mesh of phonons stands for a supercell 12 Å wide. The electrons' smearing of 0.4 eV, with which the phonons were calculated, can hide a weak charge-density wave. For the sums over the Fermi surface, the phonons and their coupling were interpolated onto a much denser mesh.", "Our own script gets the gap at 0 K, which is Δ and not 2Δ, from the isotropic transition by Mitrović's fit, the coherence length from that gap, and the penetration depth from λ and the plasma energy, as means over directions for a crystal without defects."], "structure": {"cell": {"a": 4.065, "b": 4.889, "c": 2.71}, "sites": [["Ru", "2a", 0, 0, 0], ["N", "4g", 0.1218, 0.409, 0]], "relaxed_in": "r²SCAN", "starting_structure": "a calculated one from the Open Quantum Materials Database"}, "values": {"electron_phonon_coupling_lambda": 0.6, "lambda_by_the_element_that_moves": {"Ru": 0.28, "N": 0.32}, "three_lowest_branches_share_of_lambda_percent": 32, "most_strongly_coupled_share_of_the_zone_that_gives_half_of_lambda_percent": 26, "superconducting_temperature_K": 5.5, "superconducting_temperature_at_other_mu_star_K": {"0.10": 8.1, "0.16": 3.4}, "superconducting_temperature_anisotropic_K": 5.4, "superconducting_temperature_by_mcmillans_formula_K": 6.4, "superconducting_temperature_by_allen_and_dynes_formula_K": 6.6, "superconducting_gap_meV": 0.84, "gap_spread_percent": 71, "london_penetration_depth_nm": 62, "coherence_length_nm": 64, "sommerfeld_coefficient_with_phonon_enhancement_mJ_per_K2_per_mol_of_formula_units": 3.8, "states_of_both_spins_at_fermi_level_per_eV_per_atom": 0.33, "plasma_energy_eV": 4.0, "root_mean_square_fermi_speed_1e6_m_per_s": 0.41, "coupling_weighted_logarithmic_mean_phonon_energy_meV": 35, "coupling_weighted_root_mean_square_phonon_energy_meV": 51, "lambda_times_mean_square_phonon_energy_meV2": 1600, "phonon_energy_below_which_half_of_lambda_lies_meV": 32, "highest_phonon_energy_meV": 130}, "ground_state": {"method": "r²SCAN", "program": "dft", "energy_above_hull_meV_per_atom": 270, "magnetic_order": "none"}, "notes_on_the_results": {"notes": ["The anisotropic transition temperature is from equations that let the gap vary over the Fermi surface, and follow the density of states away from the Fermi level. At a quarter of that temperature, the middle 90% of the states at the Fermi level have gaps of 0.51 to 1.04 meV, a spread of 71% of their mean.", "With an eighth of the points on the mesh for the Fermi surface, λ comes out within 1%, and the transition 0.1 K lower. The full mesh's density of states is within 3% of the converged one. The phonons' own mesh wasn't refined. The phonons were calculated directly at none of the wavevectors that would double the primitive cell, so an instability there could be missed."]}, "run_times": {"this_property": ["r²SCAN single point, 2 runs (6 atoms): 6 s (168 k-points) and 14 s (1,512 k-points) on 4 vCPUs (AMD EPYC).", "r²SCAN relaxation (6 atoms, 700 k-points, 4 steps): 13 s on 4 vCPUs (AMD EPYC).", "r²SCAN DFPT electron–phonon coupling with its ground state, Boltzmann resistivity and Eliashberg equations (6 atoms, 1,215 k-points, 45-point q-mesh, 23,040-point fine k- and q-mesh): 12 min on 60 vCPUs (Intel Xeon).", "Together these used 12 vCPU-hours."]}}